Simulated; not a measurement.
{"step": "SiH2N(CH3)2* → N(CH3)2* + SiH2*", "face": "IrSi(011)", "about": "Part of a network of reactions for the thermal atomic layer deposition of IrSi on itself. The slab was cut from the crystal at rev-vdW-DF2's lattice (a = 5.556, b = 3.295, c = 6.265 Å), and is 7.4 Å thick, with its lowest 50% of atoms held and Si outermost. In rev-vdW-DF2 it had the lowest surface energy, by only 1 to 3%, of 38 endings of 9 low-index faces that aren't polar, each in its smallest cell, at chemical potentials midway between those of the film's equilibria with its two neighbouring solids. In rev-vdW-DF2's tests of this slab with Cl, CO and an adatom, a finer k-mesh than the energies' moved an energy of adsorption by up to 0.03 eV (1.6%), and more held layers by 0.07 eV (4.1%), where the percentages are of those energies' mean size.", "method": "Plane-wave PAW DFT in our DFT code. rev-vdW-DF2 made the structures and vibrations, from starts that learned potentials proposed, and r²SCAN+rVV10, optB88-vdW and RPBE are single points on those structures. optB88-vdW is close kin to rev-vdW-DF2, so their agreement shows little, and RPBE has no dispersion, so it binds large fragments too weakly. A star marks what is adsorbed. Each fragment is alone in its cell on a clean face, where a film that grows is crowded and rough. Energies are electronic, with no zero-point energy unless they say so. The slab is Ir48Si48, with its lowest 48 atoms held, in a cell of 1.57 nm² by 25 Å, with a dipole correction. Its k-mesh is 2×2 shifted for structures and 2×2 shifted for energies, which are extrapolated from a Gaussian smearing of 0.2 eV. Each energy had a search for lower electronic states. rev-vdW-DF2's also tested for a magnet, and the other methods have spin only where it found one. Wavenumbers are with the slab held still, so by the reduced mass the stretch of a bond to one of its atoms is too low, by up to about half where that atom is much the lighter. Reactants and products are each at their lowest found, and apart, from runs that aren't among those timed here. Atoms count as bonded within 1.22 times the sum of their covalent radii plus 0.1 Å, and hollows of different stacking aren't told apart.", "search": "The learned potential PET-MAD began 18 scans and 40 guesses with the bonds half made, and refined the lowest, which it also tried at 24 other places. Another learned potential climbed from 32 copies of the lowest tops. DFT tried 4 of the lowest paths, and a lower one may exist. Moves between sites and conformers are taken to be faster than the step. One calculator jumped between all these structures, which is the likely cause of any warning on its trajectory's energy.", "known_errors": ["Against 15 barriers of small molecules on Ru, Rh, Ir and NiAl, derived from measurements (three are those of functionals that match molecular beams, one of them RPBE), the mean absolute error was 0.41 eV (46% of the mean size) in rev-vdW-DF2, 0.50 (55%) in r²SCAN+rVV10, 0.35 (39%) in optB88-vdW and 0.16 (18%) in RPBE. On average rev-vdW-DF2 put the 7 from the gas 0.56 eV (77%) too low, the 5 splittings on the surface 0.29 eV (31%) too low and the 3 recombinations 0.28 eV (22%) too high. In rev-vdW-DF2, 29 differences between them of over 0.2 eV (0.87 on average) were 58% off, and 86% had the right sign. So rev-vdW-DF2 missed our pass mark (0.2 eV and 25%, with differences under 50% off and 85% right in sign). RPBE met it. Trends between faces are barely tested. No measured case had a halogen, a precursor or a large ligand, or was on Mo or a silicide.", "A random 162 steps were searched again on PET-MAD alone, about three times as hard and from another seed. In rev-vdW-DF2 its top was over 0.1 eV lower (about 14% of a typical barrier) in 24, and that much higher in 11. Only 10 of the lower ones were converged saddles that lead to the products, and those were at most 0.5 eV lower.", "As a test of the program alone, VASP made r²SCAN+rVV10 single points on the same structures for 1099 steps of smaller fragments without spin. Its barriers differed from our DFT code's by a mean 0.004 eV (0.6% of their mean size), and by at most 0.03."], "outcome": "The top is a saddle that was converged on DFT's forces, with a negative curvature along its mode. DFT relaxations from its two sides gave the structures before and after it. Those could stop at 0.05 eV/Å, so either may be a shelf and no true minimum.", "top_above_the_reactants_eV": {"rev-vdW-DF2": 0.54, "r²SCAN+rVV10": 0.61, "optB88-vdW": 0.51, "RPBE": 0.5, "range": "0.11 eV, 20% of their mean size (0.10 eV without RPBE)"}, "reaction_energy_eV": {"rev-vdW-DF2": 0.43, "r²SCAN+rVV10": 0.46, "optB88-vdW": 0.37, "RPBE": 0.22, "range": "0.24 eV, 65% of their mean size (0.09 eV without RPBE)", "signs": "agree"}, "rates": {"about": "By transition-state theory, at kT/h over the highest in free energy of the top and the two sides, with no tunnelling, diffusion or count of equivalent paths. Where two fragments meet, a constant is per site, and is to be multiplied by both coverages. The adsorbate's atoms vibrate harmonically on a rigid slab, with imaginary modes and those under 50 cm⁻¹ raised to that, which understates the entropy of what is loosely bound.", "°C": [200, 300, 400], "forward": {"rev-vdW-DF2_zero_point_change_to_the_top_eV": -0.02, "rev-vdW-DF2_prefactor_over_the_top_at_300_°C_per_s": "2.1e+13", "log10_rate_constant_per_s": {"rev-vdW-DF2": [7.8, 8.8, 9.5], "r²SCAN+rVV10": [7.0, 8.2, 9.0], "optB88-vdW": [8.1, 9.1, 9.7], "RPBE": [8.1, 9.1, 9.8], "range": [1.1, 0.9, 0.8], "range_without_RPBE": [1.1, 0.9, 0.7]}}, "backward": {"rev-vdW-DF2_zero_point_change_to_the_top_eV": 0.02, "rev-vdW-DF2_prefactor_over_the_top_at_300_°C_per_s": "3.3e+11", "log10_rate_constant_per_s": {"rev-vdW-DF2": [10.2, 10.4, 10.6], "r²SCAN+rVV10": [9.7, 10.0, 10.2], "optB88-vdW": [9.8, 10.1, 10.3], "RPBE": [8.3, 8.8, 9.2], "range": [1.9, 1.6, 1.4], "range_without_RPBE": [0.5, 0.4, 0.4]}}}, "in_rev-vdW-DF2": {"apart": {"SiH2N(CH3)2*": "N to 1 Si; Si to 2 Ir and 1 Si; H to 1 Ir", "N(CH3)2*": "N to 1 Si", "SiH2*": "Si to 2 Ir"}, "along_the_path": {"before": {"eV_against_the_top_on_the_structures_mesh": -0.3, "parting_N5–Si10_Å": 1.93, "bonded": "N to 1 Si; Si to 1 Ir and 1 Si"}, "top": {"eV_against_the_top_on_the_structures_mesh": 0.0, "parting_N5–Si10_Å": 2.56, "bonded": "N to 1 Si; Si to 2 Ir"}, "after": {"eV_against_the_top_on_the_structures_mesh": -0.19, "parting_N5–Si10_Å": 3.72, "bonded": "N to 1 Si; Si to 2 Ir"}}, "at_the_top": {"bonds_to_the_slab_Å": {"N5–Si(s)": [1.82], "Si10–Ir(s)": [2.33, 2.61]}, "own_bonds_Å": {"C1–N5": 1.47, "N5–C6": 1.47, "Si10–H11": 1.5, "Si10–H12": 1.49}, "bader_charge_e": 0.08, "bader_charges_e": {"C1": 0.31, "N5": -1.36, "C6": 0.31, "Si10": 2.03}, "work_function_eV": {"clean": 4.95, "with_it": 4.5}, "d_band_centre_of_the_bonded_atoms_when_clean_eV": -2.11, "largest_move_of_a_slab_atom_Å": 0.21, "wavenumbers_cm-1": "146i 97 102 106 163 208 220 288 291 317 368 505 508 588 726 900 909 1023 1070 1123 1124 1214 1380 1405 1415 1431 1435 1450 2090 2132 2893 2899 2956 2965 2983 3008", "structure_Å": "C1 0.00 0.00 2.70; H2 -0.60 0.04 3.63; H3 -0.33 -0.86 2.10; H4 1.06 -0.17 2.97; N5 -0.17 1.25 1.96; C6 0.23 2.40 2.78; H7 0.04 3.34 2.24; H8 1.30 2.35 3.05; H9 -0.36 2.41 3.71; Si10 -2.61 1.63 1.26; H11 -3.05 0.71 2.36; H12 -2.32 2.98 1.82; Si(s) 0.26 1.25 0.19; Ir(s) -1.99 0.89 -0.86; Ir(s) -4.56 1.94 -0.46"}}, "run_times": ["a search for a fragment's poses with the learned potential PET-MAD (108 atoms): 537 s on 16 vCPUs (AMD EPYC).", "a search for a step's saddles with the learned potential PET-MAD (108 atoms): 448 s on 16 vCPUs (AMD EPYC).", "rev-vdW-DF2 search for a saddle and its ends in our DFT code, with the learned potential PET-MAD choosing the steps, 2 runs (108 atoms): 488 to 2,000 s each on 16 vCPUs (AMD EPYC, Intel Xeon).", "rev-vdW-DF2 relaxation of a slab in our DFT code (96 atoms): 55 s on 16 vCPUs (AMD EPYC).", "rev-vdW-DF2 single point on a slab in our DFT code, with a search for lower electronic states, 3 runs (96 to 108 atoms): 29 to 294 s each on 16 vCPUs (AMD EPYC).", "r²SCAN+rVV10 single point on a slab in our DFT code, with a search for lower electronic states, 2 runs (96 to 108 atoms): 116 to 191 s each on 16 vCPUs (AMD EPYC).", "optB88-vdW single point on a slab in our DFT code, with a search for lower electronic states, 2 runs (96 to 108 atoms): 31 to 137 s each on 16 vCPUs (AMD EPYC, Intel Xeon).", "RPBE single point on a slab in our DFT code, with a search for lower electronic states, 2 runs (96 to 108 atoms): 21 to 41 s each on 16 vCPUs (AMD EPYC).", "searches for saddles and their ends with a learned potential, and not DFT (108 atoms): 11 s on one shared H100.", "rev-vdW-DF2 force constants of an adsorbate by finite differences in our DFT code, 2 runs (108 atoms): 849 to 905 s each on 16 vCPUs (AMD EPYC, Intel Xeon)."]}